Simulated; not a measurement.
{"formula": "Tl2CeAcSe4", "space_group": "P2/m", "property": "effective masses", "method": {"name": "r²SCAN+rVV10 without spin–orbit coupling or phonons, as the bare bands' conductivity masses, averaged over each edge's carriers at 300 K", "program": "The DFT code and BoltzTraP2 26.3.1"}, "notes": ["A carrier's mass is the harmonic mean over directions.", "The distance to the next band is the least at one k-point, among the states within 0.1 eV of the edge.", "A density-of-states mass is that of one band with both spins which would hold as many carriers.", "Spin–orbit coupling on its heavy atoms can change the masses markedly.", "The moments are held in their order, which a real crystal may have lost at 300 K. Another order, even of nearly the same energy, can halve or double a heavy mass.", "Values are capped at 50 mₑ. A heavier mass is only rough, and the interpolation's noise can make it far too light.", "Coordinates of k are in the reciprocal axes of the conventional cell.", "The remaining notes are on the crystal's structure and ground state.", "r²SCAN leaves the 4f electron of trivalent Ce at the Fermi level, which can make an insulator a metal. A partly filled 4f shell has several states in r²SCAN, and a calculation can end in one that is up to 0.1 eV per atom above the lowest.", "r²SCAN+rVV10 can choose the wrong magnetic order, or give one to a crystal that really has none."], "caution": "Some of these results are doubtful; see the notes after them.", "structure": {"cell": {"a": 7.689, "b": 4.44, "c": 8.02, "beta": 108.64}, "sites": [["Tl", "1a", 0, 0, 0], ["Tl", "1e", 0.5, 0.5, 0], ["Ce", "1f", 0, 0.5, 0.5], ["Ac", "1g", 0.5, 0, 0.5], ["Se", "2m", 0.2292, 0, 0.7148], ["Se", "2n", 0.2506, 0.5, 0.2806]], "relaxed_in": "r²SCAN+rVV10", "starting_structure": "a calculated one from the Alexandria database"}, "values": {"electron_mass_mₑ": 10, "electron_masses_by_direction_mₑ": {"along b": 6.6, "at 2° from a": 9.8, "at 2° from the normal to the ab plane": 29}, "electron_density_of_states_mass_mₑ": 8.4, "effective_density_of_conduction_states_at_300_K_per_cm3": 6.2e+20, "conduction_bottom_at": "zone-boundary point k = (0, 0.5, 0.5)", "distance_to_the_next_conduction_band_of_its_spin_eV": 0.0, "distance_to_the_conduction_bottom_of_the_other_spin_eV": 0.46, "hole_mass_mₑ": "over 50", "hole_masses_by_direction_mₑ": {"along b": 42, "at 6° from c": "over 50", "at 6° from the normal to the bc plane": "over 50"}, "hole_density_of_states_mass_mₑ": 17, "effective_density_of_valence_states_at_300_K_per_cm3": 1.7e+21, "valence_top_at": "zone-boundary point k = (0.5, 0.5, 0)", "distance_to_the_next_valence_band_of_its_spin_eV": 0.57, "distance_to_the_valence_top_of_the_other_spin_eV": 0.57}, "ground_state": {"method": "r²SCAN+rVV10", "program": "dft", "energy_above_hull_meV_per_atom": 21, "magnetic_order": "ferromagnetic", "kind_of_order_is_decided_in_this_method": false}, "notes_on_the_results": {"notes": ["The valence band comes within 0.02 eV of its top at the zone-boundary point k = (0, 0.5, 0.5) too.", "Holes, whose edge lies at the zone-boundary point k = (0.5, 0.5, 0): 42.2 mₑ along b, 1800 at 6° from c and 3000 at 6° from the normal to the bc plane, with a harmonic mean of 120. Their band comes within 0.02 eV of that edge at the zone-boundary point k = (0, 0.5, 0.5), where the gap counts as direct. Their density-of-states mass, that of one band with both spins which would hold as many carriers as all their valleys do, is 16.7 mₑ. At the edge's own wavevector, the next band of its spin lies 0.91 eV lower. Among the states within 0.1 eV of the edge, that vertical distance falls to about 0.57 eV. The other spin's edge lies about 0.57 eV lower.", "HSE06 puts the conduction bottom at zone-boundary point k = (0.5, 0.5, −0.5), so the electrons' masses may differ from these.", "HSE06 puts the valence top at zone-boundary point k = (0, 0, 0.5), so the holes' masses may differ from these.", "The gap of these bands, 0.95 eV, is well under HSE06's, 2.10, so their edges may be other states than the real ones, or have other shapes.", "The conduction band may be cerium's 4f, which r²SCAN misplaces.", "The remaining notes are on the crystal's structure and ground state.", "The magnetic order is undecided, since the lowest states are too close to rank with confidence.", "The gap depends on the order: in r²SCAN+rVV10 and on the same k-points, another state, with opposed spins and no net moment, has a gap that is 0.07 eV wider.", "The magnetic order is in doubt, since the runs that ranked the orders may have filled the orbitals differently.", "Beside the open 4f shell of trivalent Ce, the gap in r²SCAN+rVV10 usually opens at the 4f levels, and one of this size was typically a third of HSE06's in our tests."], "on_the_method": {"known_error": "We have no test on magnets or on bands as narrow as its electrons' and holes', whose masses depend strongly on the functional, and whose real carriers often hop as small polarons."}}, "run_times": {"this_property": ["r²SCAN+rVV10 single point with band energies, 6 runs (8 atoms, 144 k-points, spin-polarised): from 1.8 min to 5.0 min (both of those: bands at 63 k-points) on 16 vCPUs (Intel Xeon), summing to 15 min.", "BoltzTraP2, band interpolation and Boltzmann transport (8 atoms, 7 bands, 365 irreducible k-points): 7 s on 4 vCPUs (AMD EPYC).", "Together these used 4.1 vCPU-hours."]}}